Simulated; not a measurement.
{"formula": "RuGa", "space_group": "Pm-3m", "property": "relaxed structure and ground state", "method": {"name": "PBE+D3", "program": "dft", "in_general": "The crystal is relaxed with density functional theory in a plane-wave PAW code, using PBE+D3, with spin. That is PBE, a GGA functional, with the D3(BJ) correction for dispersion forces. DFT starts from a learned potential's guess (PET-MAD or PET-OMat) where that lies near the starting structure, and from the starting structure too where the guess goes far. A few collinear magnetic orders are tried wherever a moment survives, and the relaxation keeps the starting symmetry unless such an order lowers it. All this is at 0 K, for perfectly ordered crystals, without zero-point energy, spin–orbit coupling or a Hubbard U."}, "structure": {"cell": {"a": 2.998}, "sites": [["Ru", "1a", 0, 0, 0], ["Ga", "1b", 0.5, 0.5, 0.5]], "relaxed_in": "PBE+D3", "starting_structure": "a measured one from the Crystallography Open Database", "before_relaxation": {"space_group": "Pm-3m", "cell": {"a": 3.01}, "sites": [["Ru", "1a", 0, 0, 0], ["Ga", "1b", 0.5, 0.5, 0.5]]}}, "values": {"volume_Å3_per_atom": 13.47, "density_g_per_cm3": 10.53, "formation_energy_eV_per_atom": -0.326, "band_gap_eV": 0.0, "magnetic_order": "none"}, "measured": ["Measured at an unlisted temperature: a = 3.010 Å (Monatshefte für Chemie 94, 838, 1963; COD 1523920). The relaxed volume is 1.2% smaller."], "notes_on_the_results": {"notes": ["Relaxed RuGa: space group Pm-3m, 2 atoms in the primitive cell, 13.47 Å³ per atom, 10.53 g/cm³", "Neighbours: Ru has 8 Ga at 2.60 Å and 6 Ru at 3.00 Å. Ga has 8 Ru at 2.60 Å and 6 Ga at 3.00 Å.", "Formation energy: −0.326 eV per atom, from hcp Ru (space group P6_3/mmc) and α-Ga (space group Cmce).", "Magnetism: no moments. No lower state came from starting with parallel or opposed spins.", "Band gap (PBE+D3): none, so it is a metal. The density of states at the Fermi level, averaged over about 0.1 eV, is 0.92 per eV per atom."]}, "run_times": {"this_calculation": ["PBE+D3 single point, 8 runs: from 2 s (2 atoms, 500 k-points, spin-polarised) to 18 s (4 atoms, 1,024 k-points, spin-polarised, light settings) on 4 vCPUs (Intel Xeon), summing to 47 s.", "PBE+D3 relaxation, 2 runs (2 atoms, 4 steps): 6 s (3,456 k-points) and 12 s (8,788 k-points) on 4 vCPUs (Intel Xeon).", "PBE+D3 single point with band energies (2 atoms, 1,458 k-points, bands at 288 k-points): 3 s on 4 vCPUs (Intel Xeon).", "s-dftd3, D3 dispersion energies at several volumes (2 atoms): 1 s on 4 vCPUs (AMD EPYC).", "Together these used 4.6 vCPU-minutes."]}}